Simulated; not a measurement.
{"formula": "DyPtGe", "space_group": "Pnma", "property": "plasma frequency and Fermi velocity", "method": {"name": "r²SCAN", "program": "Our DFT code and BoltzTraP2 26.3.1", "known_error": "In our tests on 28 metals, its plasma frequencies missed the measured ones by 13% in the median and were mostly too high, most of all in the magnets Fe and FeSn, at 1.7 and 2.6 times the measured."}, "notes": ["BoltzTraP2 interpolated the bands from 1001 irreducible k-points. The sums over the Fermi surface are at 300 K, without spin–orbit coupling. The plasma frequency is Drude's, unscreened. All electrons are taken to have one mean free path λ, which isn't calculated. Correlations that make electrons heavier are left out.", "The remaining notes are on the crystal's structure and ground state.", "A real form can lie above another if it is made at high pressure or temperature. DFT can also misrank two forms, as r²SCAN puts rutile above anatase, and hcp Co above bcc.", "Dy is calculated as trivalent, with its 4f electrons held in the core, so their moment and levels are left out. Its PAW file is pslibrary's, regenerated with an added f projector that was set by agreement with VASP.", "The ground state's values with spin–orbit coupling are our DFT code's without it, plus the changes that VASP finds in r²SCAN, since our DFT code can't add it with our PAW files that hold 4f electrons in the core."], "caution": "The crystal's structure or ground state is in some doubt; see the notes after the results.", "structure": {"cell": {"a": 7.016, "b": 4.349, "c": 7.565}, "sites": [["Dy", "4c", -0.0032, 0.25, 0.2048], ["Pt", "4c", 0.205, 0.25, 0.5835], ["Ge", "4c", 0.3102, 0.25, 0.9112]], "relaxed_in": "r²SCAN", "starting_structure": "a measured one from the Crystallography Open Database"}, "values": {"plasma_frequency_eV": 4.01, "rms_fermi_velocity_1e5_m_per_s": 5.47, "resistivity_times_mean_free_path_1e-16_ohm_m2": 17.7, "lowest_plasma_frequency_eV": 3.43, "highest_plasma_frequency_eV": 4.87, "resistivity_times_mean_free_path_along_best_axis_1e-16_ohm_m2": 11.9, "resistivity_times_mean_free_path_along_worst_axis_1e-16_ohm_m2": 25.9}, "ground_state": {"method": "r²SCAN", "program": "our DFT code", "energy_above_hull_meV_per_atom": 8, "magnetic_order_without_4f_moments": "none"}, "notes_on_the_results": {"notes": ["The plasma frequency is 4.87 eV along b, 3.56 along a and 3.43 along c, with a root mean square of 4.01. On their own k-mesh, these sums have 0.40 states per eV and atom at the Fermi level.", "The resistivity times λ is 11.9 × 10⁻¹⁶ Ω m² along b, 21.3 along a and 25.9 along c, with a harmonic mean of 17.7.", "The remaining notes are on the crystal's structure and ground state.", "The crystal lies 8 meV per atom above another structure of this formula, one built by analogy with a form of DyPdGe, in space group Pmmn."]}, "run_times": {"this_property": ["Our DFT code, r²SCAN single point with band energies, 7 runs (12 atoms, 192 k-points): from 10 s (bands at 69 k-points) to 44 s (bands at 1,001 k-points) on 16 vCPUs (AMD EPYC), summing to 2.8 min.", "BoltzTraP2, band interpolation and Boltzmann transport, 4 runs (12 atoms, 6 bands): from 5 s (69 irreducible k-points) to 9 s (1,001 irreducible k-points) on 4 vCPUs (Intel Xeon), summing to 25 s.", "Together these used 46 vCPU-minutes."]}}